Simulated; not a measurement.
{"material": "amorphous SiO₂/largely crystalline HfO₂ with an oxide layer of Sc, at 10.9×10¹⁴ cations/cm²", "family": "thinner and thicker dipole layers between amorphous silica and largely crystalline hafnia", "design": {"dopant": "Sc", "codopant": null, "share": 50, "cations": 12}, "added_cations_1e14_per_cm2": {"Sc": 10.88}, "method": "Learned potentials made this structure. NEP89 quenched the two films, and PET-MAD relaxed them, and then, with every mass set to 25 u, melted the middle of the stack at 5000 K, held it at 3200 K for 4.5 ps, cooled it to 1400 K in 9 ps and then to 100 K, and relaxed it. r²SCAN at 500 eV (PAW, Γ point, dipole correction) then relaxed it for up to 12 steps, towards 0.12 eV/Å. Atoms tagged 0 stayed where the potentials put them, and those tagged 2 moved as one body. The undoped stacks' and crystalline oxides' values were calculated beforehand in the DFT code, with the same PAW files. A threshold shift is the vacuum step of a blank, which is the same stack with a layer of HfO₂, less this stack's. The blank's layer has as many cations as this one. What HSE06 adds to the blank is taken from a blank with eight. No cell was tested for whether bonds still join the silica to the hafnia.", "check_against_measurements": "At this dose the method failed its check. With La, Al and Y, mean shifts from the blank were 0.37 V off, where predicting no shift gives 0.29, though the three came out in the measured order. From the stack with no layer, which wasn't the check's zero, they were 0.20 V off. The measured values were interpolated or scaled from other doses, and the other elements and quantities are unchecked at this one. Measured with Sc alone, in other stacks: −0.05 V for a whole film of its oxide, with fixed charge taken out (Adachi et al., ECS Transactions 11(4), 157, 2007).", "limits": "There is no silicon channel, gate metal or fixed charge, and the layer was put at the interface by hand. The potentials have no explicit long-range electrostatics. PET-MAD's energies favour large dipoles more than r²SCAN's do, so it probably exaggerates differences between layers. The slab's free faces can set its gap. The melt's height is fixed by an assumed volume for each oxide, which the added thickness mostly repeats.", "note": "This is one small glass. Its step scatters from glass to glass by 0.6 to 1.2 V, depending on the layer, so only the mean of many is a prediction. A state's shares are as the DFT code divides it among the atoms, and another division would give other shares.", "zero_of_the_shifts": "The blank only adds HfO₂ to HfO₂, which should shift nothing, yet its vacuum step lies 0.41 ± 0.05 V from that of the stack with no layer, for an unknown cause. So the zero of these shifts is unsure by about that much, and those from the blank were mostly more negative than the measured ones. This layer's mean shift is negative from the blank and positive from the stack with no layer, so the calculation doesn't show which way it moves a threshold.", "threshold_shift_of_all_cells_V": {"mean": -0.152, "standard_error": 0.078, "cells": 127, "mean_from_the_stack_with_no_layer": 0.263}, "r2SCAN": {"vacuum_step_hafnia_less_silica_eV": -1.508, "slab_gap_eV": 4.357, "highest_filled_state_shares": {"O": 0.95, "Si": 0.0, "Hf": 0.04, "Sc": 0.0}, "lowest_empty_state_shares": {"O": 0.26, "Si": 0.01, "Hf": 0.04, "Sc": 0.68}, "threshold_shift_V": -0.742, "largest_force_left_eV_per_angstrom": 0.039, "dopants": {"Sc": {"effective_coordination_number": 5.05, "oxygen_bond_angstrom": 2.081, "share_of_its_oxygens_on_Si": 0.49, "share_of_its_oxygens_on_Hf": 0.46}}, "Si_O_Si_bridges": 39, "oxygens_on_one_Si": 18, "O_O_bonds": 0}, "structure_from_the_learned_potentials": {"cell_angstrom": [10.5, 10.5, 30.0], "elements": "O O O O O Si Si Si Si O Si Si O O O O O O O O Si Si O O Si Si O O O O Si O O Si Si O O Si O O Si Si Si Si O Si O O O O O O Si Si O O O Si O O O O O Si O O O O O Si O O Hf O Hf Hf Hf Hf O O O O O O O O O O O Hf O O O O O O O O O O O O O O Hf Hf Hf O O O O O Hf Hf Hf O O O O O Hf Hf Hf Hf Hf Hf O Hf O Hf Hf O O O O O Hf Hf O O Hf O O O O Sc Sc O O O Sc O Sc O O O Sc O Sc O Sc Sc Sc O Sc O O O Sc O O O O Sc", "tags": "011010011110010011100101011000111100001111111011100001110000000000111001221111211121211221222121121212211212212121211212122122221122111121222112111111111111111111111111111111", "positions_angstrom": [[1.5, 6.109, 8.781], [9.858, 3.067, 17.151], [8.628, 1.164, 12.495], [9.453, 1.032, 5.454], [10.274, 9.758, 11.999], [4.208, 8.184, 6.459], [9.647, 2.476, 6.249], [0.597, 8.361, 11.789], [1.558, 1.973, 13.203], [4.485, 10.48, 11.663], [7.675, 5.133, 9.594], [3.072, 6.487, 8.648], [7.533, 4.379, 8.151], [9.527, 5.319, 14.914], [8.498, 3.562, 5.836], [2.8, 2.696, 7.773], [2.738, 1.552, 10.254], [4.716, 4.495, 12.068], [5.797, 7.665, 11.631], [9.347, 2.106, 7.812], [7.524, 4.675, 6.564], [8.152, 6.136, 14.753], [7.769, 8.031, 7.893], [7.803, 2.259, 15.379], [6.704, 9.218, 7.923], [10.496, 6.686, 9.134], [7.523, 9.146, 13.117], [3.265, 4.152, 5.689], [8.193, 6.123, 6.18], [9.105, 8.671, 5.653], [3.604, 4.473, 13.276], [6.412, 2.859, 13.18], [9.368, 0.673, 9.958], [5.983, 3.484, 11.731], [9.963, 10.041, 5.966], [0.976, 9.902, 5.446], [5.645, 8.907, 6.738], [2.952, 1.328, 8.638], [5.382, 2.304, 10.808], [2.908, 5.91, 13.568], [6.743, 7.746, 12.904], [5.514, 7.428, 10.062], [9.82, 0.771, 11.527], [2.659, 5.084, 17.427], [2.13, 8.526, 12.356], [2.338, 2.895, 6.217], [0.6, 1.728, 11.911], [3.973, 6.858, 9.982], [6.582, 6.316, 9.576], [3.351, 7.867, 7.813], [0.69, 3.065, 6.085], [9.98, 10.101, 7.588], [4.397, 5.188, 6.327], [4.356, 1.09, 10.527], [5.867, 8.829, 9.298], [7.731, 6.471, 13.16], [5.934, 4.643, 6.124], [2.359, 10.478, 6.061], [3.961, 5.355, 7.896], [3.424, 9.337, 5.639], [2.252, 0.192, 7.694], [2.692, 1.472, 5.467], [4.458, 0.77, 8.902], [8.807, 7.499, 6.786], [10.143, 7.243, 7.649], [4.354, 6.725, 5.712], [0.313, 7.789, 10.299], [9.252, 5.714, 9.646], [7.209, 4.182, 10.857], [9.003, 0.622, 8.369], [7.481, 0.161, 7.94], [2.489, 3.301, 13.034], [3.94, 5.028, 24.125], [5.09, 3.277, 24.55], [8.222, 8.525, 20.463], [8.071, 5.023, 20.398], [6.48, 9.016, 15.665], [0.234, 10.295, 19.111], [10.34, 3.287, 24.554], [1.552, 10.189, 20.792], [6.666, 5.081, 18.868], [4.08, 3.298, 20.404], [2.648, 3.285, 24.5], [1.53, 3.408, 20.818], [5.411, 5.029, 22.736], [3.346, 8.329, 14.934], [1.709, 8.436, 18.719], [5.41, 8.53, 22.733], [10.337, 10.286, 24.549], [5.598, 10.278, 19.248], [7.895, 10.284, 24.499], [7.937, 8.534, 22.542], [5.411, 1.532, 22.731], [9.66, 8.464, 18.913], [2.645, 10.282, 24.496], [9.615, 5.146, 18.939], [2.736, 6.477, 16.583], [2.689, 1.537, 22.541], [9.294, 3.303, 20.621], [2.688, 8.536, 22.536], [9.492, 1.49, 18.969], [5.087, 10.281, 24.546], [5.085, 6.779, 24.548], [2.856, 10.457, 16.643], [5.623, 6.843, 18.982], [1.276, 10.287, 23.023], [2.954, 1.535, 20.352], [7.938, 5.033, 22.544], [10.336, 6.783, 24.55], [6.771, 6.769, 20.833], [7.894, 6.787, 24.499], [5.415, 2.851, 16.813], [6.529, 3.281, 23.024], [8.122, 1.56, 20.472], [1.279, 3.287, 23.025], [4.317, 1.37, 18.711], [9.304, 6.784, 20.807], [7.94, 1.536, 22.543], [6.807, 10.308, 20.9], [7.897, 3.284, 24.501], [2.975, 4.958, 20.443], [3.938, 8.53, 24.122], [9.188, 8.534, 24.127], [0.201, 6.807, 19.37], [6.525, 6.781, 23.025], [9.191, 5.033, 24.128], [2.644, 6.786, 24.492], [3.943, 1.53, 24.125], [1.563, 6.804, 20.882], [0.122, 3.24, 19.107], [6.526, 10.282, 23.024], [0.16, 8.536, 22.737], [6.956, 1.452, 18.791], [6.794, 3.263, 20.824], [6.844, 8.51, 18.973], [4.077, 10.293, 20.681], [9.192, 1.536, 24.128], [2.935, 8.552, 20.412], [0.161, 1.54, 22.737], [2.689, 5.031, 22.539], [1.274, 6.785, 23.021], [9.316, 10.262, 20.642], [1.501, 1.587, 18.98], [0.16, 5.035, 22.735], [4.051, 4.929, 18.298], [0.162, 3.815, 15.596], [3.218, 8.499, 17.074], [5.324, 7.459, 16.805], [6.837, 5.452, 15.408], [4.445, 4.373, 14.676], [3.787, 9.745, 13.334], [10.432, 7.456, 12.978], [1.197, 0.295, 15.631], [10.366, 0.178, 17.082], [5.402, 0.046, 14.639], [2.446, 0.693, 13.715], [6.308, 3.588, 15.19], [8.229, 7.655, 15.403], [9.318, 8.897, 14.167], [0.632, 9.033, 14.98], [8.658, 1.339, 16.976], [7.276, 0.998, 13.849], [1.71, 7.459, 14.104], [1.642, 5.199, 18.768], [4.536, 1.086, 16.583], [0.61, 2.126, 14.555], [5.766, 10.161, 17.161], [8.122, 10.236, 15.435], [5.551, 3.22, 18.869], [4.095, 6.683, 20.374], [5.662, 7.779, 14.143], [1.977, 3.974, 16.506], [4.281, 8.631, 18.829], [4.521, 6.443, 15.199]]}, "structure_after_r2SCAN": {"cell_angstrom": [10.5, 10.5, 30.0], "elements": "O O O O O Si Si Si Si O Si Si O O O O O O O O Si Si O O Si Si O O O O Si O O Si Si O O Si O O Si Si Si Si O Si O O O O O O Si Si O O O Si O O O O O Si O O O O O Si O O Hf O Hf Hf Hf Hf O O O O O O O O O O O Hf O O O O O O O O O O O O O O Hf Hf Hf O O O O O Hf Hf Hf O O O O O Hf Hf Hf Hf Hf Hf O Hf O Hf Hf O O O O O Hf Hf O O Hf O O O O Sc Sc O O O Sc O Sc O O O Sc O Sc O Sc Sc Sc O Sc O O O Sc O O O O Sc", "tags": "011010011110010011100101011000111100001111111011100001110000000000111001221111211121211221222121121212211212212121211212122122221122111121222112111111111111111111111111111111", "positions_angstrom": [[1.5, 6.109, 8.781], [9.659, 3.151, 16.936], [8.566, 1.264, 12.436], [9.453, 1.032, 5.454], [10.172, 9.804, 12.005], [4.208, 8.184, 6.459], [9.647, 2.476, 6.249], [0.517, 8.421, 11.753], [1.492, 2.057, 13.043], [4.566, 10.559, 11.642], [7.67, 5.17, 9.572], [3.072, 6.487, 8.648], [7.533, 4.379, 8.151], [9.373, 5.438, 14.828], [8.498, 3.562, 5.836], [2.8, 2.696, 7.773], [2.746, 1.571, 10.251], [4.638, 4.575, 11.906], [5.709, 7.725, 11.573], [9.347, 2.106, 7.812], [7.524, 4.675, 6.564], [8.004, 6.248, 14.66], [7.769, 8.031, 7.893], [7.677, 2.361, 15.184], [6.704, 9.218, 7.923], [10.496, 6.695, 9.127], [7.445, 9.267, 13.001], [3.265, 4.152, 5.689], [8.193, 6.123, 6.18], [9.105, 8.671, 5.653], [3.502, 4.575, 13.091], [6.273, 2.914, 13.062], [9.314, 0.654, 9.945], [5.91, 3.567, 11.617], [9.963, 10.041, 5.966], [0.976, 9.902, 5.446], [5.645, 8.907, 6.738], [2.952, 1.328, 8.638], [5.367, 2.39, 10.669], [2.822, 6.018, 13.358], [6.669, 7.87, 12.812], [5.483, 7.442, 10.016], [9.749, 0.812, 11.494], [2.399, 5.205, 17.145], [2.04, 8.625, 12.296], [2.338, 2.895, 6.217], [0.551, 1.761, 11.755], [3.952, 6.858, 9.977], [6.565, 6.343, 9.539], [3.351, 7.867, 7.813], [0.69, 3.065, 6.085], [9.98, 10.101, 7.588], [4.397, 5.188, 6.327], [4.372, 1.138, 10.498], [5.845, 8.844, 9.275], [7.664, 6.605, 13.065], [5.934, 4.643, 6.124], [2.359, 10.478, 6.061], [3.961, 5.355, 7.896], [3.424, 9.337, 5.639], [2.252, 0.192, 7.694], [2.692, 1.472, 5.467], [4.458, 0.77, 8.902], [8.807, 7.499, 6.786], [10.143, 7.243, 7.649], [4.354, 6.725, 5.712], [0.256, 7.839, 10.265], [9.246, 5.731, 9.639], [7.197, 4.243, 10.841], [9.003, 0.622, 8.369], [7.481, 0.161, 7.94], [2.394, 3.398, 12.847], [3.659, 5.139, 23.854], [4.809, 3.388, 24.279], [7.963, 8.637, 20.195], [7.813, 5.131, 20.131], [6.328, 9.109, 15.578], [-0.013, 10.397, 18.879], [10.059, 3.398, 24.283], [1.286, 10.295, 20.535], [6.411, 5.182, 18.617], [3.806, 3.434, 20.134], [2.367, 3.396, 24.23], [1.255, 3.534, 20.554], [5.129, 5.14, 22.465], [3.264, 8.421, 14.772], [1.462, 8.541, 18.455], [5.128, 8.641, 22.463], [10.055, 10.397, 24.278], [5.323, 10.386, 19.025], [7.614, 10.395, 24.228], [7.656, 8.645, 22.271], [5.13, 1.643, 22.46], [9.398, 8.585, 18.647], [2.364, 10.393, 24.226], [9.349, 5.247, 18.68], [2.456, 6.591, 16.274], [2.408, 1.648, 22.271], [9.019, 3.42, 20.376], [2.406, 8.647, 22.266], [9.27, 1.596, 18.76], [4.806, 10.392, 24.276], [4.804, 6.89, 24.278], [2.666, 10.558, 16.465], [5.363, 6.939, 18.749], [0.994, 10.398, 22.753], [2.707, 1.657, 20.09], [7.657, 5.144, 22.273], [10.055, 6.894, 24.279], [6.502, 6.887, 20.575], [7.612, 6.898, 24.229], [5.234, 2.922, 16.59], [6.248, 3.392, 22.753], [7.864, 1.664, 20.215], [0.998, 3.398, 22.755], [4.088, 1.494, 18.481], [9.035, 6.894, 20.531], [7.659, 1.647, 22.272], [6.545, 10.413, 20.647], [7.616, 3.395, 24.23], [2.692, 5.08, 20.172], [3.657, 8.641, 23.851], [8.907, 8.645, 23.856], [-0.078, 6.918, 19.088], [6.244, 6.892, 22.754], [8.91, 5.144, 23.857], [2.363, 6.897, 24.222], [3.662, 1.641, 23.854], [1.276, 6.912, 20.609], [-0.13, 3.347, 18.879], [6.245, 10.393, 22.753], [-0.122, 8.647, 22.466], [6.731, 1.533, 18.523], [6.516, 3.359, 20.549], [6.6, 8.616, 18.702], [3.801, 10.406, 20.446], [8.911, 1.647, 23.858], [2.661, 8.655, 20.16], [-0.12, 1.65, 22.467], [2.408, 5.142, 22.269], [0.992, 6.896, 22.75], [9.058, 10.363, 20.398], [1.268, 1.702, 18.725], [-0.122, 5.146, 22.464], [3.792, 5.066, 18.004], [-0.055, 3.864, 15.367], [3.0, 8.605, 16.865], [5.109, 7.522, 16.648], [6.666, 5.56, 15.251], [4.318, 4.468, 14.502], [3.672, 9.799, 13.215], [10.358, 7.507, 12.935], [1.032, 0.417, 15.464], [10.161, 0.298, 16.866], [5.266, 0.138, 14.508], [2.389, 0.809, 13.596], [6.174, 3.676, 15.022], [8.089, 7.751, 15.336], [9.216, 8.976, 14.103], [0.538, 9.096, 14.908], [8.437, 1.436, 16.789], [7.12, 1.054, 13.693], [1.608, 7.494, 14.069], [1.377, 5.321, 18.475], [4.338, 1.176, 16.311], [0.486, 2.197, 14.346], [5.482, 10.235, 16.977], [7.948, 10.326, 15.332], [5.304, 3.316, 18.628], [3.816, 6.78, 20.131], [5.585, 7.89, 14.043], [1.763, 4.069, 16.226], [4.036, 8.731, 18.624], [4.416, 6.523, 15.02]]}, "run_times": ["melt and quench of 2 cells with the learned potential PET-MAD, 64 runs (174 atoms): 2,165 to 7,647 s each on 4 vCPUs (AMD EPYC, Intel Xeon).", "r²SCAN relaxation, 128 runs (174 atoms): 92 to 1,336 s each on 16 vCPUs (AMD EPYC, Intel Xeon).", "HSE06 single point, 4 runs (174 atoms): 486 to 856 s each on 16 vCPUs (AMD EPYC, Intel Xeon)."]}